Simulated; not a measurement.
{"material": "amorphous SiO₂/largely crystalline HfO₂ with an oxide layer of 50% Ba and 50% Li", "family": "dipole layers between amorphous silica and largely crystalline hafnia", "design": {"dopant": "Li", "codopant": "Ba", "share": 50}, "added_cations_1e14_per_cm2": {"Ba": 3.63, "Li": 3.63}, "method": "Learned potentials made this structure. NEP89 quenched the two films, and PET-MAD relaxed them, and then, with every mass set to 25 u, melted the middle of the stack at 5000 K, held it at 3200 K for 4.5 ps, cooled it to 1400 K in 9 ps and then to 100 K, and relaxed it. r²SCAN at 500 eV (PAW, Γ point, dipole correction) then relaxed it for up to 12 steps, towards 0.12 eV/Å. Atoms tagged 0 stayed where the potentials put them, and those tagged 2 moved as one body. The undoped stacks' and crystalline oxides' values were calculated beforehand in the DFT code, with the same PAW files. A threshold shift is the vacuum step of a blank, which is the same stack with a layer of HfO₂, less this stack's.", "check_against_measurements": "This method missed its check: for six elements, differences between mean shifts were 0.32 V off, where 0.25 was allowed and predicting no change gives 0.44. That supports a large change's direction, and not its size. The other quantities are unchecked. No measured shift was compared for Ba. No measured shift was compared for Li.", "limits": "There is no silicon channel, gate metal or fixed charge, and the layer was put at the interface by hand. The potentials have no explicit long-range electrostatics. PET-MAD's energies favour large dipoles more than r²SCAN's do, so it probably exaggerates differences between layers. The slab's free faces can set its gap. The melt's height is fixed by an assumed volume for each oxide, which the added thickness mostly repeats.", "note": "This is one small glass. Its step scatters from glass to glass by 0.6 to 1.2 V, depending on the layer, so only the mean of many is a prediction. A state's shares are as the DFT code divides it among the atoms, and another division would give other shares.", "zero_of_the_shifts": "The blank only adds HfO₂ to HfO₂, which should shift nothing, yet its vacuum step lies 0.26 ± 0.05 V from that of the stack with no layer, for an unknown cause. So the zero of these shifts is unsure by about that much, and those from the blank were mostly more negative than the measured ones.", "threshold_shift_of_all_cells_V": {"mean": -1.158, "standard_error": 0.077, "cells": 126, "mean_from_the_stack_with_no_layer": -0.893}, "r2SCAN": {"vacuum_step_hafnia_less_silica_eV": -1.755, "slab_gap_eV": 3.068, "highest_filled_state_shares": {"O": 0.94, "Si": 0.04, "Hf": 0.0, "Ba": 0.0, "Li": 0.02}, "lowest_empty_state_shares": {"O": 0.39, "Si": 0.0, "Hf": 0.61, "Ba": 0.0, "Li": 0.0}, "threshold_shift_V": 0.074, "largest_force_left_eV_per_angstrom": 0.317, "dopants": {"Ba": {"effective_coordination_number": 5.39, "oxygen_bond_angstrom": 2.77, "share_of_its_oxygens_on_Si": 0.9, "share_of_its_oxygens_on_Hf": 0.38}, "Li": {"effective_coordination_number": 3.0, "oxygen_bond_angstrom": 1.889, "share_of_its_oxygens_on_Si": 0.71, "share_of_its_oxygens_on_Hf": 0.29}}, "Si_O_Si_bridges": 39, "oxygens_on_one_Si": 18, "O_O_bonds": 0}, "structure_from_the_learned_potentials": {"cell_angstrom": [10.5, 10.5, 29.0], "elements": "O O Si O O Si O Si Si O O O Si O O O O O O O O O O Si O O O O O Si Si O Si Si O O O O Si O O O O Si Si O Si Si Si O O Si Si O Si O O O Si O O O Si O Si O O Si O O O Si O O Hf O O O Hf O Hf O O O O O O Hf O O Hf O O O O O Hf O Hf O Hf O Hf O Hf Hf O Hf Hf Hf O Hf O O Hf O O Hf O Hf O Hf O O O O O O O O Hf Hf O Hf O O O O Hf O Hf O O O Ba O Ba Ba Ba O O Li O Li O O Li Li", "tags": "10111001000001111011110001100110010111100010001010000010110100100001101012122121121112211211112112221122221222212121212211221221111211122221121211111111111111", "positions_angstrom": [[9.168, 7.214, 10.427], [4.267, 9.809, 8.905], [4.892, 0.804, 10.71], [1.552, 4.366, 12.021], [9.871, 0.212, 13.509], [1.011, 0.326, 6.858], [6.202, 9.382, 6.985], [6.377, 2.333, 12.759], [4.406, 6.244, 7.326], [1.91, 1.123, 5.756], [3.037, 5.492, 7.717], [6.726, 3.792, 5.297], [10.164, 8.204, 6.745], [0.96, 6.211, 10.226], [6.824, 1.133, 13.692], [5.02, 9.867, 11.53], [7.778, 2.539, 11.794], [7.624, 4.59, 7.715], [4.197, 7.275, 11.314], [5.016, 1.967, 11.894], [6.001, 1.136, 9.66], [3.243, 0.939, 10.362], [8.337, 10.475, 7.975], [10.288, 6.881, 9.286], [7.386, 8.302, 9.024], [1.741, 3.913, 9.434], [6.78, 7.786, 11.551], [5.408, 3.419, 7.579], [9.9, 5.67, 8.281], [5.258, 8.299, 11.911], [8.208, 6.207, 16.203], [10.489, 1.35, 7.563], [3.357, 1.663, 6.283], [0.807, 4.582, 10.635], [8.288, 2.269, 6.643], [7.029, 3.576, 15.44], [2.478, 8.042, 13.676], [4.024, 7.776, 15.94], [7.973, 8.336, 10.568], [9.252, 4.658, 5.793], [2.946, 2.609, 7.564], [0.332, 9.541, 6.132], [5.155, 8.296, 13.587], [2.288, 4.052, 7.892], [7.985, 3.82, 6.325], [8.599, 2.178, 9.279], [8.282, 3.285, 10.449], [4.647, 9.438, 7.364], [2.743, 10.11, 9.479], [0.233, 6.815, 6.11], [1.908, 10.267, 8.082], [6.268, 4.406, 8.568], [8.918, 1.454, 7.882], [4.84, 5.424, 5.961], [10.24, 1.224, 14.683], [10.433, 8.205, 8.359], [1.989, 9.144, 10.463], [6.859, 4.099, 10.045], [7.622, 9.087, 7.638], [8.391, 9.79, 11.022], [4.16, 0.255, 6.511], [5.475, 5.844, 8.535], [8.594, 3.512, 15.567], [4.175, 7.852, 7.117], [10.364, 5.351, 6.748], [8.543, 8.26, 6.586], [1.026, 4.237, 6.891], [3.841, 7.528, 14.307], [4.074, 5.906, 14.012], [4.233, 2.712, 5.367], [5.845, 3.83, 13.225], [5.255, 3.833, 5.982], [5.249, 5.981, 18.073], [6.78, 0.759, 23.643], [6.996, 2.536, 19.62], [6.783, 4.258, 23.653], [1.529, 0.757, 23.643], [3.574, 9.741, 18.59], [2.824, 9.499, 23.274], [9.484, 2.72, 14.485], [6.769, 5.966, 19.472], [9.55, 2.507, 21.884], [6.011, 0.691, 19.984], [0.394, 4.223, 20.097], [8.826, 1.901, 19.293], [9.222, 7.759, 23.695], [6.828, 6.005, 21.691], [5.555, 4.826, 14.973], [5.574, 4.232, 20.039], [6.825, 9.509, 21.686], [1.526, 6.016, 19.593], [0.086, 5.998, 18.167], [2.749, 7.437, 18.977], [5.592, 7.771, 19.994], [6.829, 2.515, 21.689], [7.971, 5.582, 17.705], [9.543, 4.19, 18.482], [1.577, 6.003, 21.691], [2.827, 2.503, 23.277], [6.781, 7.76, 23.644], [6.912, 9.359, 19.498], [8.095, 4.357, 19.824], [8.076, 9.505, 23.269], [4.297, 9.501, 21.884], [0.163, 0.757, 22.169], [8.077, 2.505, 23.273], [6.84, 6.371, 15.37], [8.077, 6.006, 23.276], [2.826, 6.0, 23.279], [0.162, 7.756, 22.17], [3.97, 7.753, 23.701], [9.987, 0.908, 18.008], [3.975, 4.251, 23.703], [8.918, 2.952, 17.037], [5.411, 7.753, 22.173], [0.418, 7.835, 20.044], [4.299, 6.003, 21.89], [1.846, 2.65, 19.567], [1.529, 7.752, 23.646], [0.166, 4.256, 22.174], [4.136, 4.109, 16.169], [1.883, 9.389, 19.488], [9.222, 0.753, 23.694], [9.548, 9.507, 21.878], [0.649, 2.687, 18.007], [3.97, 0.748, 23.696], [1.579, 2.513, 21.69], [6.07, 9.135, 17.703], [3.508, 2.178, 18.714], [9.643, 0.578, 16.077], [4.445, 7.946, 17.872], [5.416, 4.255, 22.177], [2.782, 4.549, 19.155], [4.486, 3.911, 18.126], [0.902, 0.749, 19.85], [4.302, 2.505, 21.89], [1.575, 9.504, 21.687], [9.225, 4.254, 23.697], [5.411, 0.753, 22.171], [8.113, 7.58, 19.525], [9.654, 8.022, 18.289], [1.532, 4.256, 23.652], [8.929, 7.647, 16.416], [9.55, 6.006, 21.887], [1.562, 4.149, 14.626], [8.638, 9.853, 18.521], [7.274, 9.577, 15.096], [4.187, 4.796, 11.418], [1.92, 10.339, 12.785], [6.005, 2.638, 17.955], [9.214, 5.078, 15.513], [7.597, 0.448, 9.875], [0.597, 9.472, 17.957], [4.695, 0.779, 18.453], [1.3, 1.631, 14.69], [9.703, 4.085, 10.643], [2.346, 7.565, 11.291], [8.46, 0.536, 12.401]]}, "structure_after_r2SCAN": {"cell_angstrom": [10.5, 10.5, 29.0], "elements": "O O Si O O Si O Si Si O O O Si O O O O O O O O O O Si O O O O O Si Si O Si Si O O O O Si O O O O Si Si O Si Si Si O O Si Si O Si O O O Si O O O Si O Si O O Si O O O Si O O Hf O O O Hf O Hf O O O O O O Hf O O Hf O O O O O Hf O Hf O Hf O Hf O Hf Hf O Hf Hf Hf O Hf O O Hf O O Hf O Hf O Hf O O O O O O O O Hf Hf O Hf O O O O Hf O Hf O O O Ba O Ba Ba Ba O O Li O Li O O Li Li", "tags": "10111001000001111011110001100110010111100010001010000010110100100001101012122121121112211211112112221122221222212121212211221221111211122221121211111111111111", "positions_angstrom": [[9.183, 7.21, 10.434], [4.267, 9.809, 8.905], [4.898, 0.795, 10.802], [1.647, 4.393, 12.01], [10.024, -0.004, 13.536], [1.011, 0.326, 6.858], [6.202, 9.382, 6.985], [6.547, 2.224, 12.798], [4.406, 6.244, 7.326], [1.91, 1.123, 5.756], [3.037, 5.492, 7.717], [6.726, 3.792, 5.297], [10.164, 8.204, 6.745], [0.991, 6.213, 10.188], [7.035, 1.009, 13.68], [5.012, 9.826, 11.57], [7.863, 2.469, 11.75], [7.624, 4.59, 7.715], [4.221, 7.238, 11.351], [5.111, 1.922, 12.018], [5.965, 1.153, 9.719], [3.259, 0.915, 10.431], [8.337, 10.475, 7.975], [10.288, 6.881, 9.286], [7.386, 8.302, 9.024], [1.76, 3.901, 9.431], [6.816, 7.779, 11.552], [5.408, 3.419, 7.579], [9.9, 5.67, 8.281], [5.295, 8.264, 11.94], [8.781, 6.173, 16.017], [10.489, 1.35, 7.563], [3.357, 1.663, 6.283], [0.863, 4.58, 10.645], [8.288, 2.269, 6.643], [7.61, 3.634, 15.552], [2.653, 7.735, 14.226], [4.628, 7.493, 16.057], [7.993, 8.338, 10.556], [9.252, 4.658, 5.793], [2.946, 2.609, 7.564], [0.332, 9.541, 6.132], [5.238, 8.257, 13.607], [2.288, 4.052, 7.892], [7.985, 3.82, 6.325], [8.599, 2.178, 9.279], [8.326, 3.292, 10.442], [4.647, 9.438, 7.364], [2.756, 10.138, 9.483], [0.233, 6.815, 6.11], [1.908, 10.267, 8.082], [6.268, 4.406, 8.568], [8.918, 1.454, 7.882], [4.84, 5.424, 5.961], [10.508, 1.144, 14.539], [10.433, 8.205, 8.359], [2.034, 9.094, 10.417], [6.885, 4.1, 10.047], [7.622, 9.087, 7.638], [8.426, 9.789, 11.0], [4.16, 0.255, 6.511], [5.475, 5.844, 8.535], [9.162, 3.624, 15.22], [4.175, 7.852, 7.117], [10.364, 5.351, 6.748], [8.543, 8.26, 6.586], [1.026, 4.237, 6.891], [4.149, 7.339, 14.49], [4.486, 5.766, 14.069], [4.233, 2.712, 5.367], [6.157, 3.725, 13.346], [5.255, 3.833, 5.982], [6.034, 5.659, 18.005], [7.63, 0.432, 23.561], [7.75, 2.257, 19.503], [7.633, 3.932, 23.571], [2.378, 0.43, 23.562], [4.323, 9.446, 18.594], [3.674, 9.173, 23.193], [9.7, 2.568, 14.118], [7.582, 5.669, 19.343], [10.4, 2.18, 21.802], [6.842, 0.396, 19.922], [1.165, 3.905, 19.994], [9.552, 1.827, 18.777], [10.071, 7.432, 23.614], [7.678, 5.679, 21.61], [6.038, 4.794, 15.054], [6.377, 3.904, 19.958], [7.674, 9.182, 21.604], [2.3, 5.699, 19.511], [0.91, 5.707, 18.042], [3.557, 7.129, 19.022], [6.403, 7.456, 19.922], [7.679, 2.189, 21.608], [8.799, 5.457, 17.524], [10.334, 3.853, 18.322], [2.426, 5.676, 21.61], [3.676, 2.176, 23.195], [7.63, 7.433, 23.563], [7.727, 9.064, 19.432], [8.858, 4.084, 19.644], [8.926, 9.179, 23.188], [5.146, 9.175, 21.802], [1.012, 0.43, 22.088], [8.927, 2.178, 23.192], [7.289, 6.424, 15.43], [8.927, 5.679, 23.195], [3.675, 5.674, 23.197], [1.012, 7.429, 22.089], [4.82, 7.426, 23.62], [10.789, 0.517, 17.868], [4.824, 3.925, 23.622], [10.19, 3.327, 16.437], [6.261, 7.427, 22.092], [1.182, 7.504, 19.963], [5.149, 5.677, 21.809], [2.599, 2.316, 19.477], [2.378, 7.426, 23.565], [1.015, 3.93, 22.092], [4.712, 3.907, 16.206], [2.616, 9.059, 19.415], [10.071, 0.427, 23.613], [10.398, 9.18, 21.796], [1.432, 2.285, 17.904], [4.819, 0.421, 23.615], [2.429, 2.186, 21.608], [6.824, 8.896, 17.678], [4.266, 1.846, 18.654], [10.078, 0.586, 16.048], [5.224, 7.662, 17.915], [6.266, 3.929, 22.096], [3.55, 4.216, 19.127], [5.227, 3.592, 18.091], [1.618, 0.416, 19.816], [5.151, 2.179, 21.808], [2.425, 9.177, 21.606], [10.074, 3.927, 23.616], [6.26, 0.427, 22.09], [8.904, 7.274, 19.443], [10.402, 7.651, 18.151], [2.382, 3.929, 23.57], [9.58, 7.568, 16.295], [10.399, 5.679, 21.806], [1.905, 4.035, 14.636], [9.484, 9.572, 18.586], [7.724, 9.42, 14.967], [4.346, 4.704, 11.6], [2.082, 9.822, 12.927], [6.741, 2.307, 17.862], [9.59, 5.216, 14.917], [7.582, 0.495, 9.922], [1.369, 9.115, 17.827], [5.464, 0.453, 18.397], [1.57, 1.499, 14.456], [9.745, 4.099, 10.637], [2.536, 7.398, 10.616], [8.699, 0.529, 12.352]]}, "run_times": ["melt and quench of 2 cells with the learned potential PET-MAD, 64 runs (158 atoms): 1,966 to 4,964 s each on 4 vCPUs (AMD EPYC, Intel Xeon).", "r²SCAN relaxation, 126 runs (158 atoms): 101 to 1,729 s each on 16 vCPUs (AMD EPYC, Intel Xeon).", "HSE06 single point, 4 runs (158 atoms): 410 to 620 s each on 16 vCPUs (AMD EPYC)."]}